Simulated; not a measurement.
{"formula": "Cs2Ni3S4", "space_group": "P6_3/mmc", "property": "Seebeck coefficient against doping and temperature", "of": {"carriers": "electrons"}, "method": {"name": "Boltzmann equation at a constant relaxation time, on HSE06's bands with spin–orbit coupling, as our own script fitted them to its levels and r²SCAN's", "program": "The DFT code and BoltzTraP2 26.3.1", "known_error": "In our only tests with gaps over 1 eV in r²SCAN, on three oxides and TiCoSb, whose gaps reach 2.2 eV, it fell short of all 14 measured coefficients, typically by a third."}, "notes": ["BoltzTraP2 interpolated the bands from 73 k-points that symmetry leaves distinct, and misses further points near the edges by about 3 meV.", "Each mass is that of one parabolic band with as many electrons and the same conductivity or Seebeck coefficient.", "The values without an axis are for grains of all orientations side by side.", "While one sign of carrier conducts, the coefficient depends on how the relaxation time changes with energy, and not on its length. The second set of values has scattering in proportion to the density of states, which in doped crystals missed measurements by more, nearly always falling short, and sometimes had the wrong sign.", "The highest power factor is sought among the dopings of 10¹⁷ to 10²¹ per cm³ that give the coefficient the carriers' own sign, and leave the Fermi level within 0.5 eV of the gap.", "Doping only moves the Fermi level in the static crystal's bands, which is crude at 10²¹ per cm³. Phonon drag and polarons are left out, and whether the crystal can be so doped or so heated isn't calculated.", "The remaining notes are on the crystal's structure and ground state.", "The gap in r²SCAN+rVV10 is typically 20 to 30% too narrow, by our tests."], "caution": "Some of these results are doubtful; see the notes after them.", "structure": {"cell": {"a": 5.81, "c": 14.951}, "sites": [["Cs", "4f", "1/3", "2/3", 0.0877], ["Ni", "6h", 0.8337, 0.6674, 0.25], ["S", "4e", 0, 0, 0.1548], ["S", "4f", "1/3", "2/3", 0.6548]], "relaxed_in": "r²SCAN+rVV10", "starting_structure": "a calculated one from the Materials Project"}, "values": {"net_doping_per_cm3": [1e+18, 1e+19, 1e+20, 1e+21], "seebeck_coefficient_microvolt_per_K": {"300 K": [-661, -463, -266, -79], "600 K": [-721, -522, -324, -129], "900 K": [-754, -555, -357, -160]}, "seebeck_coefficient_with_scattering_by_density_of_states_microvolt_per_K": {"300 K": [-633, -435, -242, -61], "600 K": [-696, -498, -300, -103], "900 K": [-727, -529, -330, -131]}, "seebeck_coefficient_by_axis_microvolt_per_K": {"a": {"300 K": [-660, -462, -265, -82], "600 K": [-724, -526, -328, -134], "900 K": [-759, -560, -362, -166]}, "c": {"300 K": [-666, -468, -269, -69], "600 K": [-709, -511, -311, -107], "900 K": [-733, -534, -335, -132]}}, "conductivity_over_relaxation_time_1e18_per_ohm_m_s": {"300 K": [0.028, 0.28, 2.8, 26], "600 K": [0.025, 0.25, 2.5, 22], "900 K": [0.021, 0.21, 2.0, 18]}, "conductivity_over_relaxation_time_by_axis_1e18_per_ohm_m_s": {"a": {"300 K": [0.033, 0.33, 3.3, 30], "600 K": [0.03, 0.3, 2.9, 27], "900 K": [0.025, 0.25, 2.5, 23]}, "c": {"300 K": [0.018, 0.18, 1.8, 16], "600 K": [0.015, 0.15, 1.5, 13], "900 K": [0.012, 0.12, 1.2, 9.7]}}, "fermi_level_above_the_conduction_band_bottom_eV": {"300 K": [-0.14, -0.08, -0.01, 0.09], "600 K": [-0.33, -0.21, -0.08, 0.07], "900 K": [-0.53, -0.35, -0.17, 0.03]}, "conductivity_mass_in_electron_masses": {"300 K": [1.0, 1.0, 1.0, 1.1], "600 K": [1.1, 1.1, 1.1, 1.3], "900 K": [1.4, 1.4, 1.4, 1.5]}, "seebeck_mass_in_electron_masses": {"300 K": [3.7, 3.7, 3.6, 2.8], "600 K": [2.9, 2.9, 2.9, 2.5], "900 K": [2.5, 2.5, 2.5, 2.2]}, "highest_power_factor_over_relaxation_time_1e10_W_per_m_K2_s": {"300 K": 25, "600 K": 41, "900 K": 48}, "doping_at_that_power_factor_per_cm3": {"300 K": 3e+20, "600 K": 5e+20, "900 K": 7e+20}, "seebeck_coefficient_at_that_power_factor_microvolt_per_K": {"300 K": -169, "600 K": -180, "900 K": -189}, "gap_of_these_bands_eV": 2.37}, "ground_state": {"method": "r²SCAN+rVV10", "program": "dft", "energy_above_hull_meV_per_atom": 0, "magnetic_order": "none"}, "notes_on_the_results": {"notes": ["The bands are r²SCAN's, corrected by a fit to HSE06's own levels at 48 k-points. Near the edges the fit misses a point that is left out of it by about 10 meV, on average.", "The bands have a gap of 2.37 eV, against a gap of 1.16 eV in r²SCAN with spin–orbit coupling.", "Within 0.3 eV of their bottom, the conduction bands have minima at a point near k = (0.17, 0.17, 0) (6 valleys). Here k is in the reciprocal axes of the conventional cell. Near the conduction band's bottom the fit misses one of HSE06's own levels by 28 meV, so a valley there may be only the fit's, and the electrons' masses and coefficients may be well off. Valleys with a barrier of under 15 meV between them count as one."]}, "run_times": {"this_property": ["r²SCAN single point, 2 runs (18 atoms): 14 s (32 k-points) and 19 s (147 k-points) on 4 vCPUs (AMD EPYC).", "r²SCAN single point with band energies, 3 runs (18 atoms, 32 k-points): from 10 s (bands at 33 k-points) to 11 s (bands at 42 k-points) on 16 vCPUs (AMD EPYC), summing to 31 s.", "r²SCAN+SOC single point with band energies, 5 runs (18 atoms, 32 k-points): from 10 s (bands at 6 k-points) to 30 s (bands at 48 k-points) on 16 vCPUs (AMD EPYC), summing to 95 s.", "Gaussian-process model of a hybrid's correction to the bands, 4 runs: 1 to 2 s each on 4 vCPUs, summing to 5 s.", "HSE06+SOC single point with band energies, 7 runs (18 atoms, 18 k-points, bands at 6 k-points, light settings): 1.7 to 5.7 min each on 32 vCPUs, summing to 25 min.", "BoltzTraP2, band interpolation and Boltzmann transport (18 atoms, 16 bands, 73 irreducible k-points): 3 s on 4 vCPUs (AMD EPYC).", "BoltzTraP2, band interpolation and search for valleys (18 atoms, 16 bands, 73 irreducible k-points): 2 s on 4 vCPUs (AMD EPYC).", "Together these used 14 vCPU-hours."]}}